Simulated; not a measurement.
{"subject": "Segregation of Mg in place of Cu to the (211) twin boundary of CuAl2 (θ phase)", "series": ["Guests in place of Cu at the (211) twin boundary of CuAl2 (θ phase), in which the guest changes", "Mg in place of Cu at the grain boundaries of CuAl2 (θ phase), in which the boundary changes"], "method": "Plane-wave PAW r²SCAN, at a cutoff of 450 eV, with no spin–orbit coupling, zero-point energy or entropy. The periodic cell has 144 sites and one guest for every 0.74 nm² of the boundary, 8.4 Å from its images. Its size is fixed, and its second boundary, whose atoms are held, is 14.1 Å away. The learned potential PET-MAD proposed forms at the boundary from 43 starts. r²SCAN relaxed 7 of those forms, mostly the likeliest to be lowest. The perfect crystal, in a cell of 96 sites, was searched likewise. Throughout, the perfect crystal included, the guest replaces one Cu atom. It may prefer another sort of site, which isn't compared here. A guest beside a vacancy wasn't tried, and a large one may lie lower there. Relaxations ran to 0.015 eV/Å, looser than the program's default, on 5 k-points with a Gaussian smearing of 0.25 eV. Each energy is a single point on 27 k-points, at a smearing of 0.15 eV, with a search for lower electronic states, extrapolated to no smearing. In those the program solves a few k-points and interpolates to the rest, which isn't its default, and the search's trials take a coarser mesh. The other cells' meshes are about as dense. The other methods are such single points on r²SCAN's lowest structures, scaled to their own volume of CuAl2: PBEsol (360 eV, lengths × 1.0011) and RPBE (360 eV, lengths × 1.0199). Neighbours are an element's atoms up to 1.25 times as far as its nearest. A Bader charge is left out where the program warned that the basins are ill-defined. A segregation energy is a form's energy less that of the guest's lowest form in the perfect crystal, so a negative one means that the boundary binds it. Whether the guest would dissolve or precipitate isn't tested.", "known_errors": "In our tests on 6 cases in conducting compounds, twice the area moved the lowest segregation energy by 0.03 eV on average (3% of the mean size, and at most 0.05 eV), and the change in the work of separation by 0.02 eV on average (2% of the mean size, and at most 0.03 eV). Harder searches on other potentials found a form over 0.05 eV lower, in the bulk or at the boundary, in 1 of 20 random cases, and on the faces in 1 of 20. The wider cells were of NiAl, RuAl and TiN, the searches were in those, ZrN and TaN, and neither had a silicide or an antisite.", "lab_check": "Too few measurements could be compared to pass or fail our segregation energies in conducting compounds. Against the only one, a loosely measured free energy in NiAl, r²SCAN bound the guest too strongly, by 438% of the measured size.", "clean_boundary": {"method": "r²SCAN", "crystal": "θ phase", "disorientation_deg": 68.16, "energy_J_m2": 0.283, "excess_volume_A": -0.0, "work_of_separation_J_m2": 2.2, "roomiest_hole_radius_A": 2.11, "roomiest_hole_radius_in_the_bulk_A": 1.85, "repeat_in_coincidence_cells": 1, "found_by": "A search of 873 trials on interatomic potentials, ranked by the learned PET-MAD, varied the grains' slide, the boundary's number of atoms and its repeat, at the crystal's composition. r²SCAN relaxed the lowest candidates, and this is the lowest of those that ended soundly, or the simplest that ties with it."}, "doubts": ["Some of these results are doubtful; see the notes after them."], "in_the_perfect_crystal": [{"form": "in place of Cu", "r²SCAN": {"site_without_the_guest": {"neighbours": "2 Cu at a mean 2.40 Å and 8 Al at a mean 2.56 Å", "Voronoi_volume_A3": 12.1}, "guest_to_neighbours_A": {"Cu": [2.4, 2.4], "Al": [2.71, 2.71, 2.71, 2.71, 2.71, 2.71, 2.71, 2.71]}, "guest_Voronoi_volume_A3": 14.0, "largest_move_of_the_host_A": 0.16, "guest_Bader_charge_e": 1.51}}], "at_the_boundary": [{"form": "in place of Cu, 1.2 Å from the plane (the roomiest site)", "such_places_per_nm2": 2.71, "note": "The guest has moved to a site of the host's other element, or that element has taken its own, so this is more than one defect.", "r²SCAN": {"site_without_the_guest": {"neighbours": "2 Cu at a mean 2.42 Å and 8 Al at a mean 2.58 Å", "Voronoi_volume_A3": 12.7}, "guest_off_that_site_A": 2.58, "guest_to_neighbours_A": {"Cu": [2.56, 2.57, 2.69], "Al": [2.64, 2.65, 2.89, 2.99, 3.03, 3.05, 3.08, 3.09, 3.09, 3.26]}, "guest_Voronoi_volume_A3": 16.4, "largest_move_of_the_host_A": 2.56, "guest_Bader_charge_e": 1.57, "segregation_energy_eV": -0.88}}, {"form": "in place of Cu, 0.7 Å from the plane", "such_places_per_nm2": 2.71, "r²SCAN": {"site_without_the_guest": {"neighbours": "3 Cu at a mean 2.42 Å and 8 Al at a mean 2.67 Å", "Voronoi_volume_A3": 12.7}, "guest_to_neighbours_A": {"Cu": [2.42, 2.42, 2.47], "Al": [2.71, 2.75, 2.78, 2.79, 2.81, 2.82, 2.94, 2.97, 3.03]}, "guest_Voronoi_volume_A3": 14.2, "largest_move_of_the_host_A": 0.27, "guest_Bader_charge_e": 1.55, "segregation_energy_eV": -0.71}}, {"form": "in place of Cu, 1.8 Å from the plane (the roomiest site)", "such_places_per_nm2": 2.71, "r²SCAN": {"site_without_the_guest": {"neighbours": "2 Cu at a mean 2.42 Å and 8 Al at a mean 2.58 Å", "Voronoi_volume_A3": 12.7}, "guest_to_neighbours_A": {"Cu": [2.39, 2.51], "Al": [2.62, 2.67, 2.72, 2.74, 2.78, 2.81, 2.81, 2.84, 3.2]}, "guest_Voronoi_volume_A3": 14.7, "largest_move_of_the_host_A": 0.34, "segregation_energy_eV": -0.32}}, {"form": "in place of Cu, 1.7 Å from the plane (the tightest site)", "such_places_per_nm2": 2.71, "r²SCAN": {"site_without_the_guest": {"neighbours": "3 Cu at a mean 2.48 Å and 7 Al at a mean 2.52 Å", "Voronoi_volume_A3": 11.9}, "guest_off_that_site_A": 0.52, "guest_to_neighbours_A": {"Cu": [2.49, 2.49, 2.55], "Al": [2.63, 2.69, 2.71, 2.75, 2.77, 2.82, 2.96, 3.27]}, "guest_Voronoi_volume_A3": 14.9, "largest_move_of_the_host_A": 0.61, "guest_Bader_charge_e": 1.53, "segregation_energy_eV": -0.17}}, {"form": "in place of Cu, 0.5 Å from the plane", "such_places_per_nm2": 2.71, "r²SCAN": {"site_without_the_guest": {"neighbours": "2 Cu at a mean 2.49 Å and 8 Al at a mean 2.55 Å", "Voronoi_volume_A3": 12.4}, "guest_to_neighbours_A": {"Cu": [2.52, 2.59], "Al": [2.64, 2.68, 2.71, 2.72, 2.75, 2.77, 2.78, 3.08]}, "guest_Voronoi_volume_A3": 15.6, "largest_move_of_the_host_A": 0.53, "segregation_energy_eV": -0.16}}, {"form": "in place of Cu, 2.8 Å from the plane", "such_places_per_nm2": 2.71, "r²SCAN": {"site_without_the_guest": {"neighbours": "2 Cu at a mean 2.40 Å and 8 Al at a mean 2.55 Å", "Voronoi_volume_A3": 12.0}, "guest_to_neighbours_A": {"Cu": [2.37, 2.43], "Al": [2.62, 2.67, 2.68, 2.7, 2.7, 2.71, 2.73, 2.78]}, "guest_Voronoi_volume_A3": 13.9, "largest_move_of_the_host_A": 0.24, "segregation_energy_eV": 0.09}}, {"form": "in place of Cu, 3.1 Å from the plane", "such_places_per_nm2": 2.71, "r²SCAN": {"site_without_the_guest": {"neighbours": "2 Cu at a mean 2.44 Å and 8 Al at a mean 2.53 Å", "Voronoi_volume_A3": 11.9}, "guest_to_neighbours_A": {"Cu": [2.41, 2.47], "Al": [2.64, 2.65, 2.67, 2.67, 2.68, 2.68, 2.69, 2.76]}, "guest_Voronoi_volume_A3": 13.8, "largest_move_of_the_host_A": 0.22, "segregation_energy_eV": 0.25}}], "lowest_form": {"segregation_energy_eV": {"r²SCAN": -0.71, "PBEsol": -0.66, "RPBE": -0.59}, "agreement": "The methods agree on the sign. In r²SCAN, PBEsol and RPBE the boundary binds the guest. They span 0.12 eV, or 17% of the largest."}, "cohesion": {"method": "The cell is parted at the weakest cut that was found for the clean boundary (others may be as weak) by 13 Å of vacuum, with a dipole correction, and relaxed. The change in the work of separation is the guest's energy on the faces less that in its lowest form at the boundary (Rice and Wang's measure), so a positive one strengthens it and a negative one embrittles it. This is ideal brittle parting, with no plasticity, and it matters only as far as the guest gathers there. r²SCAN relaxed 3 of the potential's forms on the faces.", "lab_check": "Too few measurements could be compared to pass or fail our changes to cohesion in conducting compounds. r²SCAN had the right sign for 0 of 2 guests that mechanical tests find to strengthen NiAl's boundaries, or for 2 of 2 with the guest left where the cut finds it. No other compound was checked.", "with_the_guest_in_its_lowest_form_on_or_just_under_either_face": {"form": "in place of Cu, 0.8 Å beyond the outermost plane of a face that ends in Al and Cu", "r²SCAN": {"site_without_the_guest": {"neighbours": "5 Al at a mean 2.48 Å and 1 Cu at a mean 2.40 Å"}, "guest_off_that_site_A": 0.79, "guest_to_neighbours_A": {"Cu": [2.62], "Al": [2.8, 2.8, 2.84, 2.91, 3.13]}, "largest_move_of_the_host_A": 0.17, "guest_Bader_charge_e": 1.26, "change_in_work_function_eV": -0.46, "segregation_energy_eV": -1.56}, "change_in_work_of_separation_eV_per_guest": {"r²SCAN": -0.85, "PBEsol": -0.87, "RPBE": -0.62}, "at_this_coverage": {"r²SCAN": {"J_m2": -0.18, "percent_of_the_clean_work": -8.4}}, "agreement": "The methods agree on the sign. In r²SCAN, PBEsol and RPBE it lowers the work of separation of the boundary. They span 0.25 eV, or 29% of the largest."}, "with_the_guest_left_where_that_cut_finds_it": "the same form"}, "structure": {"about": "The lowest form at the boundary, relaxed in r²SCAN, in Å, from the guest outwards. The boundary is normal to z.", "cell": [[6.84, -4.802, 0.0], [1.689, 9.603, 0.0], [0.0, 0.0, 28.107]], "atoms": "Mg 0.00 0.00 0.00; Cu 1.54 -1.29 1.34; Cu -0.04 -0.01 -2.42; Cu -1.59 1.59 -1.03; Al -2.39 0.41 1.19; Al -0.91 -2.37 1.05; Al 2.47 1.04 0.73; Al 0.03 0.20 2.79; Al -0.02 2.65 0.93; Al 2.37 -0.49 -1.44; Al 0.78 2.28 -1.69; Al -2.32 -0.80 -1.68; Al -0.01 -2.57 -1.61; Cu 1.45 -1.59 -3.40; Al 1.53 -3.73 0.78; Cu -2.38 -3.22 -1.01; Al -3.78 -1.78 0.45; Al -1.56 1.52 -3.62; Al -2.97 3.03 0.46; Al 0.69 -2.48 3.49; Cu -2.31 0.52 3.72; Al 3.03 -0.34 3.18; Al -2.37 -1.95 3.18; Cu 2.42 3.48 1.27; Al 1.56 2.33 3.46; Al -1.49 2.83 3.12; Al 1.49 0.91 -4.13; Al -1.48 4.03 -1.60; Al 3.84 1.72 -1.96; Al -0.90 -1.21 -4.40; Al 2.92 -3.18 -1.95; Cu -0.80 -4.69 0.13; Cu 3.02 -2.81 2.54; Cu 3.88 1.96 2.51; Cu -0.80 -0.95 4.89; Cu 2.30 3.23 -3.39; Cu 0.78 4.78 -2.32; Al -2.38 -3.29 -3.61; Al -0.78 -4.64 2.72; Al -1.44 5.18 1.15; Al -3.86 -0.70 -3.92; Al 1.54 -0.09 5.40; Al 1.33 -5.32 -1.29; Al -0.04 3.61 -4.36; Al 0.62 -3.89 -4.08; Al -0.80 1.52 5.51; Cu 3.82 1.78 -4.53; Cu 0.06 3.85 4.86; Cu 2.96 -3.03 -4.54; Cu -2.39 0.33 -5.75; Al 1.47 -1.50 -5.96; Al -0.06 1.17 -6.30; Al -3.00 4.10 -3.91; Al 2.18 -5.15 3.16; Al 3.04 -2.75 5.08; Cu 0.70 -2.42 6.03; Cu -1.45 5.30 3.70; Al -1.65 -3.29 5.52; Al -3.15 -0.63 5.83; Cu 1.56 2.38 6.02; Al 3.90 2.05 5.07; Cu -0.88 -1.15 -6.91; Al 2.31 3.30 -5.94; Al -0.89 -3.63 -6.28; Al 0.71 -4.90 5.39; Al 2.95 0.64 -6.67; Al -2.38 2.79 -6.35; Al -3.22 -2.01 -6.35; Al -2.30 4.16 5.81; Al -0.78 -0.87 7.42; Cu -0.04 3.65 -6.90; Cu -1.54 5.13 -5.73; Cu 3.05 0.91 7.18; Al 2.10 -4.17 -6.68; Al 2.22 -1.42 7.81; Al -2.29 1.77 7.75; Al 0.71 1.27 8.15; Al 0.06 3.93 7.41; Cu 2.20 -3.89 7.19; Cu 1.46 2.18 -8.07; Cu 0.61 -2.63 -8.08; Al -2.38 0.38 -8.29; Al 0.61 -0.15 -8.70; Al -0.14 -3.54 8.16; Al -3.13 -3.03 7.76; Cu -3.13 -0.56 8.36; Al 2.96 -1.78 -8.57; Al -0.89 2.50 -9.01; Al -1.73 -2.30 -9.02; Cu -2.28 4.24 8.35; Cu 2.95 0.69 -9.22; Al -1.53 5.19 -8.28; Cu -1.64 -2.00 9.56; Cu -0.79 2.80 9.56; Al -0.23 -4.95 -8.70; Al 1.38 -6.22 7.81; Al 0.70 -1.12 10.00; Al 3.06 0.97 9.71; Cu 2.10 -4.11 -9.23; Al -1.66 0.48 10.21; Al 2.22 -3.83 9.72; Al 1.55 3.68 9.99; Cu 0.72 1.36 10.70; Cu -3.23 -0.77 -10.39; Al 1.45 2.19 -10.62; Al -0.88 0.09 -10.92; Al 0.60 -2.62 -10.62; Al 2.12 -6.58 -8.57; Cu -0.13 -3.44 10.70; Al -3.97 -1.73 10.48; Al -3.12 3.08 10.48; Cu -2.38 4.03 -10.38; Al -0.82 5.28 10.20; Al -3.18 1.70 -10.95; Al 2.11 -0.47 -11.36; Cu -0.86 2.57 -11.57; Cu -1.71 -2.23 -11.57; Al -0.03 4.89 -10.92; Cu 2.24 -0.19 11.75; Al -1.60 -1.86 12.13; Al -0.76 2.95 12.13; Al 1.26 -5.28 -11.36; Al 1.36 -2.44 12.41; Al -0.01 0.30 12.77; Al 2.21 2.36 12.41; Cu 1.39 -4.99 11.75; Cu 0.60 1.02 -12.80; Al -3.21 0.55 12.47; Al -2.34 6.50 -10.95; Al -3.23 -0.65 -12.92; Cu -0.25 -3.78 -12.80; Al -0.21 -1.35 -13.30; Al -0.86 -4.51 12.77; Al 3.03 1.90 -13.12; Al 2.19 -2.90 -13.12; Cu -3.10 2.98 13.03; Cu -3.95 -1.82 13.03; Al 0.64 3.45 -13.30; Al -2.36 5.35 12.47; Al -2.39 4.15 -12.92; Al -1.73 1.52 -13.60; Cu 2.12 -0.45 -13.91; Al -2.58 -3.28 -13.60; Cu 1.27 -5.25 -13.91"}, "notes_on_the_results": {"doubts": ["A form at the boundary that relaxed about 0.2 eV lower isn't counted, since in it the guest or a host's atom moved to the other element's site."]}, "run_times": ["relaxations with the learned potential PET-MAD, which propose the guest's sites, 3 runs (96 to 144 atoms): 130 to 220 s each on 16 vCPUs (AMD EPYC).", "r²SCAN relaxation, 20 runs (96 to 144 atoms): 82 to 983 s each on 8 vCPUs (AMD EPYC, AMD EPYC 9755, Intel Xeon).", "r²SCAN single point, with a search for lower electronic states, in the DFT code, 2 runs (96 atoms): 375 to 380 s each on 8 vCPUs (AMD EPYC).", "PBEsol stresses of the perfect crystal, for its lattice, in the DFT code (6 atoms): 51 s on 16 vCPUs (AMD EPYC).", "PBEsol single point, with a search for lower electronic states, in the DFT code, 2 runs (96 atoms): 146 to 158 s each on 8 vCPUs (AMD EPYC).", "RPBE stresses of the perfect crystal, for its lattice, in the DFT code (6 atoms): 49 s on 16 vCPUs (AMD EPYC).", "RPBE single point, with a search for lower electronic states, in the DFT code, 2 runs (96 atoms): 138 to 187 s each on 8 vCPUs (AMD EPYC).", "r²SCAN single point, with a search for lower electronic states, in the DFT code, 2 runs (144 atoms): 36 to 54 s each on one H100.", "r²SCAN single point, with a search for lower electronic states, in the DFT code, 7 runs (144 atoms): 502 to 1,886 s each on 16 vCPUs (AMD EPYC, Intel Xeon).", "PBEsol single point, with a search for lower electronic states, in the DFT code (144 atoms): 384 s on 16 vCPUs (Intel Xeon).", "PBEsol single point, with a search for lower electronic states, in the DFT code (144 atoms): 15 s on one H200.", "RPBE single point, with a search for lower electronic states, in the DFT code (144 atoms): 228 s on 16 vCPUs (Intel Xeon).", "RPBE single point, with a search for lower electronic states, in the DFT code (144 atoms): 18 s on one H200.", "r²SCAN single point, with a search for lower electronic states, in the DFT code (144 atoms): 44 s on one H200.", "PBEsol single point, with a search for lower electronic states, in the DFT code, 2 runs (144 atoms): 22 s each on one H100.", "RPBE single point, with a search for lower electronic states, in the DFT code, 2 runs (144 atoms): 24 to 27 s each on one H100."]}